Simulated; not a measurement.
{"series": "Guests put into the same voids of amorphous Ru₄₆W₂₈N₂₆, in which only the guest changes", "guest": "Ag", "host": "amorphous Ru₄₆W₂₈N₂₆", "what": "One extra Ag atom, put in turn into each cell's roomiest void and the roomiest that lies 4.5 Å or more from that, and the lowest way that was found out of the place in which it comes to rest. That can be the site of a host atom, which it has pushed away. These are single hops, often uphill or with neighbours moving too, and not a path across the film.", "method": "Plane-wave PAW DFT in our DFT code, in neutral cells at the host's own lattice, with a Gaussian smearing of 0.1 eV and no vibrational terms. r²SCAN relaxed the atoms to about 0.025 eV/Å, and ran climbing-image elastic bands to 0.06, at the one k-point (¼, ¼, ¼) and without the program's default test that a top has only one unstable direction. Its energies are single points with a search for lower electronic states, on a shifted 2×2×2 mesh, with a smooth cutoff centred on 510 eV, and are extrapolated to no smearing. PBEsol and RPBE have the same structures, scaled to the host's volume in that functional, with no relaxation or search of their own, so a very low barrier can come out negative. They start from r²SCAN's state, or for a foreign guest from V to Ni afresh, with a moment on it.", "search": "The learned potential PET-MAD-S 1.6 let the guest fall, up to six times, to any lower state that it found within 2 Å or behind a barrier under 0.3 eV. It then pulled it in up to 16 directions until it rested in a well 2 Å or more away, and relaxed up to six of those paths. r²SCAN ran up to four of the lowest. From r²SCAN's start, another learned potential then made bands to up to 32 points around the guest, and r²SCAN ran up to three of the lowest. Where r²SCAN met a lower start, both searches proposed again from there, for up to six rounds in all. r²SCAN's lowest band from the last start that moves the guest 1.8 Å or more is given, with any that ends in a well preferred. In 1 of the voids a like guest's result pointed to a much lower path or site, so its path, or its whole structure with this guest in its place, was tried too, with more rounds from any lower start. ", "definitions": "The solution energy is the cell's with the guest, less the host's and that of an atom of the guest's element. Where the host relaxed to a lower state once the guest was taken out, that state is the reference (host_settled_by_eV). The barrier is the path's top over its start, and the top over the element is the sum of those two. Any settling of the glass along the path counts in its top and end. An element's reference is its crystal, relaxed in each functional: face-centred cubic Ag. A rate is (kT/h) exp(−barrier/kT), with that prefactor assumed, for a guest that is already at the start. It ignores the hop back, and so is no rate of diffusion. Neighbours lie within 0.45 Å of the sum of the two covalent radii. Charges and volumes are Bader's, and are null where the program warned of unstable basins at or beside the guest, and for Be, whose charges proved erratic. Moments are Hirshfeld's, and in a host that is otherwise no magnet a small one on the cell alone may be an artefact. atoms_near lists those within 3.6 Å of the guest, by their x, y and z from it in Å. band is at the one k-point, and gives each image's distance of the guest from its start in Å, and its energy in eV. Of the other bands, an unfinished one was usually stopped as too high, so its top is no saddle, and one to no well ends under 0.05 eV below its top. band's_warnings are the program's own codes. estimated_change_at_a_relaxed_volume_eV comes from the pressures and the bulk modulus, and isn't included in any value.", "lab_check": "This missed its check. It rests on three loose measurements of Cu's activation energy, with a mark of 25% on average. The last probably includes the energy of solution, and our mean top over the element is 58% under it. We found no value that we could use for amorphous Ta–N, Ta–Si–N, Ti–Si–N, W–N or a carbide. In 32 scored cases in metallic glasses the same barrier was on average 53% off, and too low in all. So these single hops' barriers and rates shouldn't be taken for those of long-range diffusion. No solution energy was checked.", "known_errors": "Sites differ, so in nitrides and carbides a case's mean solution energy has a standard error of about 0.24 eV (34% of its typical size), and its mean barrier one of 0.23 eV (18%). In other hosts those are 0.16 eV (26%) and 0.18 eV (16%). A missed path leaves a barrier too high, and a missed site leaves a solution energy too high and usually its barrier too low. A settling of the glass that no run exposed counts as binding, and leaves a solution energy too low. The later rounds of the search lowered the first round's top by over 0.1 eV in 161 of 791 voids. In 5% of hops the motion across the top is chiefly the host's, so the barrier of the guest's own step may differ. In 15 cases, a search twice as hard from another seed moved 90 solution energies by a mean of 0.24 eV (31% of their mean size): 22 down and 14 up by over 0.1 eV, and at worst by 2.0. It moved 88 barriers by a mean of 0.29 eV (22% of their mean size): 22 down and 24 up by over 0.1 eV, and at worst by 2.5. It moved those 15 cases' mean barriers by a mean of 0.16 eV (12% of their mean size). Going from the one k-point to the mesh moved 1309 barriers of voids and vacancies by a mean of 0.05 eV (5% of their mean size), and a 3×3×3 mesh then moved 16 voids' barriers by a mean of 0.02 eV (1% of their mean size). VASP's r²SCAN, on the same structures, differed from 23 barriers by a mean of 0.005 eV (0.5% of their mean size). The test of a top's order left 13 voids' barriers unchanged, 12 of them in metallic glasses. Three more, in trial cells of nitrides, gave no comparison, as the repeat found a lower start. No larger cell was tried.", "the_host": {"cells": "3 periodic cells with no surface, chosen from four or five for a low energy and no strong Bragg peak, though so small a cell can be partly ordered or demixed. Learned potentials quenched them from the melt (NEP89, under 1 GPa, at about 9 and 30 K/ps; PET-MAD-S 1.6 at about 200 K/ps), with springs to keep hot anions from pairing. The learned PET-MAD-S 1.6 annealed each briefly and kept whichever of 400 or more local disturbances, swaps of unlike atoms among them, lowered it, and r²SCAN relaxed it to about zero stress. Such a glass can still settle further, and a deposited film can be more porous, less pure or crystalline.", "atoms_in_a_cell": {"N": 28, "Ru": 50, "W": 30}, "in_r²SCAN_without_spin": {"density_g_cm3": 13.04, "one_cell's_rough_bulk_modulus_GPa": 260, "states_at_the_Fermi_level_per_eV_and_atom": 0.58, "mean_Bader_charges_e": {"N": -1.32, "Ru": -0.07, "W": 1.34}}}, "over_the_voids": {"solution_energy_eV": {"count": 6, "mean": {"r²SCAN": 1.22, "PBEsol": 1.04, "RPBE": 1.3}, "r²SCAN's_range": [0.85, 1.87], "r²SCAN's_standard_error": 0.14, "methods'_agreement_beyond_0.05_eV": {"on_each_member's_sign": {"agree": 6, "disagree": 0}, "on_each_pair's_order": {"agree": 11, "disagree": 2, "too_close_to_tell": 2}}}, "barrier_eV": {"count": 6, "mean": {"r²SCAN": 1.99, "PBEsol": 1.97, "RPBE": 1.86}, "r²SCAN's_range": [0.94], "r²SCAN's_standard_error": 0.28, "methods'_agreement_beyond_0.05_eV": {"on_each_member's_sign": {"agree": 6, "disagree": 0}, "on_each_pair's_order": {"agree": 13, "disagree": 2}}}, "top_over_the_element_eV": {"count": 6, "mean": {"r²SCAN": 3.22, "PBEsol": 3.01, "RPBE": 3.16}, "r²SCAN's_range": [2.06, 4.13], "r²SCAN's_standard_error": 0.36, "methods'_agreement_beyond_0.05_eV": {"on_each_member's_sign": {"agree": 6, "disagree": 0}, "on_each_pair's_order": {"agree": 14, "disagree": 0, "too_close_to_tell": 1}}}}, "voids": [{"cell": 1, "solution_energy_eV": {"r²SCAN": 1.12, "PBEsol": 1.44, "RPBE": 1.27}, "barrier_eV": {"r²SCAN": 0.94, "RPBE": 0.89}, "top_over_the_element_eV": {"r²SCAN": 2.06, "PBEsol": 2.03, "RPBE": 2.15}, "end_over_start_eV": {"r²SCAN": 0.84, "PBEsol": 0.76, "RPBE": 0.78}, "log10_of_the_hop's_rate_per_s": {"100 °C": {"r²SCAN": 0.2, "PBEsol": 5.0, "RPBE": 0.9, "spread": 4.8}, "400 °C": {"r²SCAN": 6.1, "PBEsol": 8.8, "RPBE": 6.5, "spread": 2.7}}, "in_r²SCAN": {"start's_distance_from_the_void_Å": 0.6, "at_the_start": {"neighbours": {"N": {"count": 1, "shortest_Å": 2.33, "mean_Å": 2.33}, "Ru": {"count": 4, "shortest_Å": 2.83, "mean_Å": 3.04}, "W": {"count": 5, "shortest_Å": 2.76, "mean_Å": 3.04}}, "charge_e": 0.25, "volume_Å³": 16.5, "moment_μB": 0.0}, "host_atoms_displaced_over_1_Å_at_the_start": {"N": 1}, "rise_in_the_cell's_pressure_on_insertion_GPa": 2.91, "estimated_change_at_a_relaxed_volume_eV": {"solution_energy": -0.14, "barrier": 0.04}, "at_the_top": {"neighbours": {"N": {"count": 2, "shortest_Å": 2.09, "mean_Å": 2.14}, "Ru": {"count": 2, "shortest_Å": 2.72, "mean_Å": 2.89}, "W": {"count": 5, "shortest_Å": 2.8, "mean_Å": 3.03}}, "charge_e": 0.34, "volume_Å³": 17.6, "moment_μB": 0.0}, "moving_most_across_the_top": "the guest", "at_the_end": {"neighbours": {"N": {"count": 3, "shortest_Å": 2.15, "mean_Å": 2.28}, "Ru": {"count": 4, "shortest_Å": 2.63, "mean_Å": 2.91}, "W": {"count": 4, "shortest_Å": 2.72, "mean_Å": 2.91}}, "charge_e": 0.29, "volume_Å³": 15.3, "moment_μB": 0.0}, "jump_Å": 3.83, "neighbours_left_behind": 9, "other_atoms_that_moved_over_1_Å": [], "band": [[0.0, 0.0], [0.0, 0.11], [0.1, 0.14], [0.4, 0.26], [1.4, 0.76], [2.4, 1.01], [3.5, 0.68], [3.6, 0.59], [3.6, 0.69], [3.6, 0.77], [3.8, 0.86]], "band's_warnings": ["neb_end_point"], "other_bands'_tops_eV": ["1.17", "1.24", "1.14 (unfinished)", "2.34 (unfinished)"], "moved_with_spin": false, "rise_in_the_cell's_pressure_from_start_to_top_GPa": -0.49}}, {"cell": 1, "took_the_site_of_a_host_atom": "Ru", "solution_energy_eV": {"r²SCAN": 0.85, "PBEsol": 0.61, "RPBE": 0.89}, "barrier_eV": {"r²SCAN": 1.66, "PBEsol": 1.58, "RPBE": 1.62}, "top_over_the_element_eV": {"r²SCAN": 2.51, "PBEsol": 2.19, "RPBE": 2.51}, "end_over_start_eV": {"r²SCAN": 1.55, "PBEsol": 1.48, "RPBE": 1.55}, "log10_of_the_hop's_rate_per_s": {"100 °C": {"r²SCAN": -9.5, "PBEsol": -8.5, "RPBE": -9.0, "spread": 1.0}, "400 °C": {"r²SCAN": 0.7, "PBEsol": 1.3, "RPBE": 1.0, "spread": 0.6}}, "in_r²SCAN": {"start's_distance_from_the_void_Å": 2.1, "at_the_start": {"neighbours": {"N": {"count": 1, "shortest_Å": 2.52, "mean_Å": 2.52}, "Ru": {"count": 5, "shortest_Å": 2.69, "mean_Å": 2.85}, "W": {"count": 3, "shortest_Å": 2.76, "mean_Å": 3.0}}, "charge_e": 0.12, "volume_Å³": 17.5, "moment_μB": 0.0}, "host_atoms_displaced_over_1_Å_at_the_start": {"Ru": 1}, "rise_in_the_cell's_pressure_on_insertion_GPa": 2.21, "estimated_change_at_a_relaxed_volume_eV": {"solution_energy": -0.08, "barrier": -0.03}, "at_the_top": {"neighbours": {"N": {"count": 2, "shortest_Å": 2.07, "mean_Å": 2.29}, "Ru": {"count": 4, "shortest_Å": 2.5, "mean_Å": 2.86}, "W": {"count": 4, "shortest_Å": 2.69, "mean_Å": 2.85}}, "charge_e": 0.16, "volume_Å³": 15.9, "moment_μB": 0.0, "atoms_near": "N 1.85 -0.31 -0.89; Ru -2.38 0.57 0.47; N 0.01 -2.45 0.51; W 1.86 -1.88 0.51; N -1.13 2.26 1.01; Ru -0.84 -1.38 2.20; W 1.64 1.55 -1.56; N -2.12 0.98 -1.56; W -1.03 2.47 -0.92; Ru -0.39 1.40 2.66; N 1.42 2.06 1.89; W 1.99 0.09 2.42; Ru -1.98 -2.48 0.16; N -0.06 2.14 -2.70; Ru 2.07 -1.41 -2.52"}, "moving_most_across_the_top": "the guest", "at_the_end": {"neighbours": {"N": {"count": 3, "shortest_Å": 2.11, "mean_Å": 2.35}, "Ru": {"count": 3, "shortest_Å": 2.57, "mean_Å": 2.67}, "W": {"count": 5, "shortest_Å": 2.65, "mean_Å": 2.92}}, "charge_e": 0.18, "volume_Å³": 14.8, "moment_μB": 0.0}, "jump_Å": 3.2, "neighbours_left_behind": 7, "other_atoms_that_moved_over_1_Å": [], "band": [[0.0, 0.0], [0.1, 0.02], [0.2, 0.08], [0.5, 0.12], [1.1, 0.47], [1.8, 1.21], [2.6, 1.65], [3.0, 1.55], [3.2, 1.49]], "other_bands'_tops_eV": ["1.65", "4.57 (unfinished)", "4.75 (unfinished)"], "proposed_paths_that_gave_no_band": 1, "moved_with_spin": false, "rise_in_the_cell's_pressure_from_start_to_top_GPa": 0.33}}, {"cell": 2, "solution_energy_eV": {"r²SCAN": 1.87, "PBEsol": 1.52, "RPBE": 2.05}, "barrier_eV": {"r²SCAN": 2.26, "PBEsol": 2.56, "RPBE": 1.95}, "top_over_the_element_eV": {"r²SCAN": 4.13, "PBEsol": 4.08, "RPBE": 4.0}, "end_over_start_eV": {"PBEsol": 1.74, "RPBE": 1.07}, "log10_of_the_hop's_rate_per_s": {"100 °C": {"r²SCAN": -17.7, "PBEsol": -21.7, "RPBE": -13.4, "spread": 8.3}, "400 °C": {"r²SCAN": -3.8, "PBEsol": -6.0, "RPBE": -1.4, "spread": 4.6}}, "in_r²SCAN": {"start's_distance_from_the_void_Å": 1.0, "at_the_start": {"neighbours": {"N": {"count": 1, "shortest_Å": 2.6, "mean_Å": 2.6}, "Ru": {"count": 8, "shortest_Å": 2.67, "mean_Å": 2.88}, "W": {"count": 3, "shortest_Å": 2.69, "mean_Å": 2.94}}, "charge_e": -0.15, "volume_Å³": 16.3, "moment_μB": 0.0, "atoms_near": "N -2.07 -0.85 -1.33; Ru 1.29 0.88 2.16; W -1.22 0.81 -2.26; Ru 0.50 2.54 -0.77; Ru 2.04 -1.75 -0.43; N 2.23 -0.82 1.34; Ru -1.75 -0.47 2.16; Ru -1.39 -2.44 0.34; Ru 0.78 -1.96 2.06; W -1.04 2.17 1.73; Ru -3.06 0.37 -0.11; W -0.70 -2.11 -2.26; N 0.62 1.68 -2.67; Ru 3.17 0.63 0.10; N 1.06 -2.81 -1.87"}, "host_atoms_displaced_over_1_Å_at_the_start": {"N": 2, "Ru": 1}, "rise_in_the_cell's_pressure_on_insertion_GPa": 1.31, "estimated_change_at_a_relaxed_volume_eV": {"solution_energy": -0.03, "barrier": -0.21}, "at_the_top": {"neighbours": {"Ru": {"count": 6, "shortest_Å": 2.5, "mean_Å": 2.83}, "W": {"count": 3, "shortest_Å": 2.73, "mean_Å": 2.84}}, "charge_e": -0.25, "volume_Å³": 16.9, "moment_μB": 0.0}, "moving_most_across_the_top": "the guest", "at_the_end": {"neighbours": {"N": {"count": 1, "shortest_Å": 2.33, "mean_Å": 2.33}, "Ru": {"count": 9, "shortest_Å": 2.61, "mean_Å": 2.99}, "W": {"count": 4, "shortest_Å": 2.69, "mean_Å": 3.07}}, "charge_e": -0.03, "volume_Å³": 16.2, "moment_μB": 0.0}, "jump_Å": 2.38, "neighbours_left_behind": 7, "other_atoms_that_moved_over_1_Å": ["Ru 2.3", "N 1.5", "Ru 1.1", "N 1.1"], "band": [[0.0, 0.0], [0.1, 0.43], [0.2, 0.37], [0.1, 0.79], [0.4, 1.36], [0.8, 2.08], [1.6, 2.29], [2.2, 1.72], [2.4, 1.56], [2.4, 1.39], [2.4, 1.44]], "band's_warnings": ["neb_end_point"], "other_bands'_tops_eV": ["2.82", "3.56 (unfinished)"], "moved_with_spin": false, "rise_in_the_cell's_pressure_from_start_to_top_GPa": 2.45}}, {"cell": 2, "solution_energy_eV": {"r²SCAN": 1.35, "PBEsol": 1.14, "RPBE": 1.37}, "barrier_eV": {"r²SCAN": 2.56, "PBEsol": 2.46, "RPBE": 2.44}, "top_over_the_element_eV": {"r²SCAN": 3.9, "PBEsol": 3.6, "RPBE": 3.81}, "end_over_start_eV": {"r²SCAN": 0.98, "PBEsol": 1.01, "RPBE": 0.94}, "log10_of_the_hop's_rate_per_s": {"100 °C": {"r²SCAN": -21.6, "PBEsol": -20.3, "RPBE": -20.1, "spread": 1.5}, "400 °C": {"r²SCAN": -6.0, "PBEsol": -5.2, "RPBE": -5.1, "spread": 0.9}}, "in_r²SCAN": {"start's_distance_from_the_void_Å": 0.8, "at_the_start": {"neighbours": {"N": {"count": 1, "shortest_Å": 2.33, "mean_Å": 2.33}, "Ru": {"count": 8, "shortest_Å": 2.61, "mean_Å": 2.81}, "W": {"count": 3, "shortest_Å": 2.65, "mean_Å": 2.89}}, "charge_e": -0.07, "volume_Å³": 14.3, "moment_μB": 0.0, "atoms_near": "N -1.71 -0.86 -1.32; Ru 1.49 1.71 -1.29; Ru 1.51 1.73 1.29; W -0.83 -0.35 2.49; Ru 1.58 -1.28 1.71; Ru -0.15 -2.65 -0.44; W -1.35 1.38 -1.92; N 0.42 0.52 -2.65; N -0.14 -2.30 1.60; Ru -2.18 1.37 1.13; Ru 2.44 -1.22 -0.87; Ru -2.86 -1.05 0.29; Ru -0.34 3.13 -0.02; W -0.75 -1.17 -2.99; N -2.28 2.48 -0.59"}, "host_atoms_displaced_over_1_Å_at_the_start": {"N": 1}, "rise_in_the_cell's_pressure_on_insertion_GPa": 3.0, "estimated_change_at_a_relaxed_volume_eV": {"solution_energy": -0.16, "barrier": -0.05}, "at_the_top": {"neighbours": {"N": {"count": 1, "shortest_Å": 2.48, "mean_Å": 2.48}, "Ru": {"count": 6, "shortest_Å": 2.41, "mean_Å": 2.65}, "W": {"count": 3, "shortest_Å": 2.84, "mean_Å": 3.06}}, "charge_e": -0.04, "volume_Å³": 15.0, "moment_μB": 0.0, "atoms_near": "Ru 2.28 0.75 0.23; Ru -1.99 -1.16 0.73; N -0.59 1.75 -1.67; Ru 0.59 0.17 2.60; Ru 0.02 -1.46 -2.25; N -2.73 0.47 -0.31; Ru 1.07 -2.60 0.30; W -1.75 0.13 -2.23; W 1.27 1.22 -2.27; Ru 0.37 2.86 -0.22; N -1.13 -0.90 2.54; N 2.64 -0.15 -1.72; W -2.28 2.53 -0.69"}, "moving_most_across_the_top": "the guest", "at_the_end": {"neighbours": {"Ru": {"count": 7, "shortest_Å": 2.56, "mean_Å": 2.74}, "W": {"count": 3, "shortest_Å": 2.74, "mean_Å": 2.93}}, "charge_e": -0.14, "volume_Å³": 15.5, "moment_μB": 0.0}, "jump_Å": 3.46, "neighbours_left_behind": 9, "other_atoms_that_moved_over_1_Å": ["Ru 1.8", "Ru 1.1"], "band": [[0.0, 0.0], [0.2, 0.27], [0.7, 1.23], [1.4, 2.21], [2.0, 2.47], [2.4, 2.37], [2.9, 2.24], [3.3, 1.86], [3.4, 1.54], [3.4, 1.2], [3.5, 0.98]], "other_bands'_tops_eV": ["2.47", "2.47", "2.52", "2.81 (unfinished)", "3.06 (unfinished)", "3.18 (unfinished)"], "moved_with_spin": false, "rise_in_the_cell's_pressure_from_start_to_top_GPa": 0.44}}, {"cell": 3, "doubts": ["Some of these results are doubtful; see the notes after them."], "solution_energy_eV": {"r²SCAN": 1.06, "PBEsol": 0.82, "RPBE": 1.25}, "end_over_start_eV": {"PBEsol": 1.48, "RPBE": 1.3}, "log10_of_the_hop's_rate_per_s": {"100 °C": {"r²SCAN": -10.0, "PBEsol": -10.7, "RPBE": -6.9, "spread": 3.8}, "400 °C": {"r²SCAN": 0.4, "PBEsol": 0.1, "RPBE": 2.2, "spread": 2.1}}, "host_settled_by_eV": {"r²SCAN": 0.34}, "in_r²SCAN": {"start's_distance_from_the_void_Å": 0.4, "at_the_start": {"neighbours": {"N": {"count": 2, "shortest_Å": 2.35, "mean_Å": 2.43}, "Ru": {"count": 4, "shortest_Å": 2.65, "mean_Å": 2.81}, "W": {"count": 4, "shortest_Å": 2.69, "mean_Å": 2.95}}, "charge_e": 0.2, "volume_Å³": 15.1, "moment_μB": 0.0}, "host_atoms_displaced_over_1_Å_at_the_start": {"N": 1}, "rise_in_the_cell's_pressure_on_insertion_GPa": 1.34, "estimated_change_at_a_relaxed_volume_eV": {"solution_energy": -0.06, "barrier": -0.16}, "at_the_top": {"neighbours": {"N": {"count": 1, "shortest_Å": 2.48, "mean_Å": 2.48}, "Ru": {"count": 6, "shortest_Å": 2.55, "mean_Å": 2.93}, "W": {"count": 4, "shortest_Å": 2.9, "mean_Å": 3.2}}, "charge_e": 0.08, "volume_Å³": 17.7, "moment_μB": 0.0, "atoms_near": "N 1.03 1.76 -1.41; Ru 0.71 -2.22 1.03; Ru -1.15 2.27 0.68; W -0.84 1.85 -2.07; Ru -2.21 0.17 1.91; N -2.36 -1.40 -1.00; Ru -1.24 -0.81 -2.53; N 2.82 -0.60 -1.16; W 2.91 -0.93 0.79; Ru -2.17 -2.18 0.82; W 1.94 0.45 -2.66; Ru 1.84 -2.26 -1.64; W -0.74 -1.63 2.92; Ru -0.72 -3.10 -1.39; Ru 1.76 -0.26 2.99; N 0.00 0.52 -3.51; N -0.19 0.14 3.55"}, "moving_most_across_the_top": "the guest", "at_the_end": {"neighbours": {"Ru": {"count": 7, "shortest_Å": 2.56, "mean_Å": 2.86}, "W": {"count": 4, "shortest_Å": 3.06, "mean_Å": 3.24}}, "charge_e": 0.04, "volume_Å³": 16.8, "moment_μB": 0.0}, "jump_Å": 3.1, "neighbours_left_behind": 8, "other_atoms_that_moved_over_1_Å": ["N 2.8", "Ru 1.8"], "band": [[0.0, 0.0], [0.6, 0.42], [0.6, 0.55], [1.2, 0.72], [1.1, 0.82], [1.2, 1.16], [1.2, 1.3], [1.6, 0.9], [2.6, 1.66], [3.0, 1.33], [3.1, 1.42]], "band's_warnings": ["neb_end_point"], "other_bands'_tops_eV": ["1.94", "2.21 (unfinished)", "3.45 (unfinished)", "4.09 (unfinished)"], "moved_with_spin": false, "rise_in_the_cell's_pressure_from_start_to_top_GPa": 1.67}, "notes_on_the_results": {"doubts": ["The host settled by 0.3 eV around this guest, so its cell is no longer quite the one that other guests met."]}}, {"cell": 3, "solution_energy_eV": {"PBEsol": 0.68, "RPBE": 1.0}, "barrier_eV": {"PBEsol": 2.9, "RPBE": 2.78}, "top_over_the_element_eV": {"PBEsol": 3.58, "RPBE": 3.78}, "end_over_start_eV": {"PBEsol": 2.62, "RPBE": 2.4}, "log10_of_the_hop's_rate_per_s": {"100 °C": {"r²SCAN": -25.6, "PBEsol": -26.3, "RPBE": -24.6, "spread": 1.7}, "400 °C": {"r²SCAN": -8.2, "PBEsol": -8.6, "RPBE": -7.6, "spread": 1.0}}, "in_r²SCAN": {"start's_distance_from_the_void_Å": 0.7, "at_the_start": {"neighbours": {"Ru": {"count": 7, "shortest_Å": 2.67, "mean_Å": 2.89}, "W": {"count": 4, "shortest_Å": 2.81, "mean_Å": 3.01}}, "charge_e": -0.12, "volume_Å³": 17.2, "moment_μB": 0.0}, "host_atoms_displaced_over_1_Å_at_the_start": {"N": 3}, "rise_in_the_cell's_pressure_on_insertion_GPa": 3.02, "estimated_change_at_a_relaxed_volume_eV": {"solution_energy": -0.17, "barrier": -0.09}, "at_the_top": {"neighbours": {"N": {"count": 1, "shortest_Å": 2.22, "mean_Å": 2.22}, "Ru": {"count": 7, "shortest_Å": 2.53, "mean_Å": 2.83}, "W": {"count": 1, "shortest_Å": 2.67, "mean_Å": 2.67}}, "charge_e": -0.01, "volume_Å³": 16.8, "moment_μB": 0.0}, "moving_most_across_the_top": "the guest", "at_the_end": {"neighbours": {"N": {"count": 1, "shortest_Å": 2.27, "mean_Å": 2.27}, "Ru": {"count": 7, "shortest_Å": 2.61, "mean_Å": 2.78}, "W": {"count": 4, "shortest_Å": 2.85, "mean_Å": 3.06}}, "charge_e": -0.04, "volume_Å³": 15.5, "moment_μB": 0.0}, "jump_Å": 2.91, "neighbours_left_behind": 5, "other_atoms_that_moved_over_1_Å": ["Ru 2.6"], "band": [[0.0, 0.0], [0.1, -0.02], [0.1, 0.05], [0.1, 0.07], [0.2, 1.23], [0.2, 1.35], [0.3, 1.38], [0.9, 2.21], [1.9, 2.94], [2.7, 2.62], [2.9, 2.48]], "band's_warnings": ["neb_end_point"], "moved_with_spin": false, "rise_in_the_cell's_pressure_from_start_to_top_GPa": 0.74}}], "run_times": ["a search for paths on the learned potential PET-MAD-S 1.6 (109 atoms): 5,688 s on 16 vCPUs (AMD EPYC).", "r²SCAN relaxations and elastic bands in our DFT code, for a guest in a void, 16 runs (109 atoms): 24 to 110 s each on one H100.", "searches for saddles and their ends with a learned potential, and not DFT, 7 runs (109 atoms): 17 to 152 s each on one shared H100.", "a search for paths on the learned potential PET-MAD-S 1.6, 3 runs (109 atoms): 1,894 to 2,071 s each on 4 vCPUs (AMD EPYC, Intel Xeon).", "searches for lower electronic states, and single points in r²SCAN, PBEsol and RPBE, in our DFT code, 8 runs (108 to 109 atoms): 36 to 135 s each on one H100.", "r²SCAN relaxation of an element's crystal in our DFT code (1 atoms): 8 s on 8 vCPUs (AMD EPYC).", "PBEsol relaxation of an element's crystal in our DFT code (1 atoms): 6 s on 8 vCPUs (AMD EPYC).", "RPBE relaxation of an element's crystal in our DFT code (1 atoms): 7 s on 8 vCPUs (AMD EPYC).", "searches for lower electronic states, and single points in r²SCAN, PBEsol and RPBE, in our DFT code, 2 runs (108 atoms): 39 to 40 s each on one H200."]}